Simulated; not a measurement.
{"material": "amorphous Ta₀.₆Si₀.₄O₂.₃ on Si", "family": "amorphous insulators on silicon, germanium and other cubic channels", "design": {"channel": "Si", "host": "Ta", "guest": "Si", "share": 0.4, "nitrogen": 0}, "what": "one periodic stack of amorphous Ta₀.₆Si₀.₄O₂.₃ and Si(001), with two interfaces", "formula": "Ta20O92Si101", "method": "A stack is periodic, with two abrupt interfaces on Si(001), and has no native oxide, interlayer, hydrogen or fixed charge. The insulator has just enough extra anions to take the electrons of the faces' cut bonds. The insulator was melted and quenched between the faces by the learned potential PET-MAD, with every mass set to 25 u, under restraints that keep the channel whole, its back bonds free of anions, the anions apart and the film unpolarised. Then r²SCAN relaxed it for up to about eight steps at one k-point, with the channel's inner planes held, and lined up the two sides by the potentials at their atoms. The insulator's edges are medians over 6 cells of the glass alone, which PET-MAD quenched and r²SCAN relaxed. They are from PBE0 with 1/ε∞ of exact exchange, in one snapshot of PET-MAD's zero-point and 300 K vibrations. The channel's edges are HSE06's at r²SCAN's lattice, with the valence edge raised as spin–orbit coupling raises r²SCAN's. The code is our DFT code, but for the channel's lattice and spin–orbit shift and the glass's ε∞, which are VASP's.", "check_against_measurements": {"summary": "This method failed its check, against internal photoemission from one group on 12 channels and photoemission from seven groups on silicon. Between channels, a change in the insulator's conduction edge over the channel's valence edge was 0.68 eV off (root mean square), where 0.5 was allowed and predicting no change gives 0.70. A change of insulator was 0.69 eV off for electrons, against 0.64, and 0.87 for holes, against 0.92. Without silica, both were about twice as far off as predicting no change. Against internal photoemission, the conduction edges of insulators other than silica lay 0.5 eV too low on silicon, on average, and 0.5 eV too high on germanium. Barriers for holes were 0.7 eV too high on average, and Al₂O₃'s and HfO₂'s on silicon 0.9 to 2.3 eV too high. Nine of the alloy channels weren't compared, SiGe among them. The channel's gap, which the barrier for electrons subtracts, is unchecked, as are the density, the permittivity and the bonds.", "properties": {}}, "caveats": ["The potential feels no long-range field, and it sets where the ions near the interface end up, and so the interface's dipole. Melting eight pairs again in r²SCAN moved their mean barriers by up to 0.7 eV, and the standard errors leave that out.", "A stack has a gap if r²SCAN gives it over 0.3 eV at its one k-point. The others are averaged in, and the mean is unsound if they are the majority.", "By our own rule, a cell is partly crystallised if its cations' strongest Bragg peak is over half a perfect crystal's. Glassy ones have 0.15 to 0.4 of it, and some lie between.", "The hybrid's gaps of these glasses can miss those of real films by about 2 eV either way. Silica's is 9.9 eV against a measured 8.9 (Afanas'ev and Stesmans, 2000)."], "against_photoemission": "This very pair wasn't compared. In the check's Ta₂O₅ on Si, the barrier for holes is 0.53 eV above one group's measured value. This design may miss by another amount.", "this_stack": {"electron_barrier_ev": 1.565, "hole_barrier_ev": 3.693, "r2scan_gap_at_one_k_point_ev": 1.225}, "mean_of_all_stacks": {"electron_barrier_ev": 0.923, "hole_barrier_ev": 4.34, "percent_with_a_gap": 60.0}, "partly_crystallised": false, "strongest_bragg_peak_of_the_cations": 0.218, "mean_atom_of_the_channel_faces": {"bonds_to_insulator_anions": 2.062, "bonds_to_insulator_cations": 0.0, "bonds_along_the_face": 0.0, "share_with_under_four_bonds": 0.0}, "largest_force_left_ev_angstrom": 0.134, "quench_ps": 13.8, "structure_from_learned_potential": {"lattice_angstrom": [[10.88, 0.0, 0.0], [0.0, 10.88, 0.0], [0.0, 0.0, 31.447]], "sites_fractional": [["Si", 0.9899, 0.991, 0.4348], ["Si", 0.2538, 0.2843, 0.425], ["Si", 0.9688, 0.4907, 0.4261], ["Si", 0.2778, 0.7655, 0.4399], ["Si", 0.4707, 0.9889, 0.4371], ["Si", 0.7798, 0.2691, 0.4339], ["Si", 0.4692, 0.4775, 0.4315], ["Si", 0.779, 0.7857, 0.4307], ["Si", 0.1195, 0.3927, 0.3836], ["Si", 0.3685, 0.1278, 0.3907], ["Si", 0.1301, 0.8719, 0.3945], ["Si", 0.3762, 0.6303, 0.3908], ["Si", 0.6234, 0.3703, 0.3928], ["Si", 0.8818, 0.128, 0.3897], ["Si", 0.6214, 0.8869, 0.3934], ["Si", 0.8657, 0.635, 0.385], ["Si", 0.0014, 0.2516, 0.3449], ["Si", 0.2477, 0.9981, 0.3476], ["Si", 0.0057, 0.7536, 0.3465], ["Si", 0.2545, 0.5108, 0.3445], ["Si", 0.5006, 0.2478, 0.3473], ["Si", 0.7509, 0.0036, 0.3475], ["Si", 0.5046, 0.7537, 0.348], ["Si", 0.7424, 0.4977, 0.3463], ["Si", 0.125, 0.125, 0.3027], ["Si", 0.375, 0.375, 0.3027], ["Si", 0.125, 0.625, 0.3027], ["Si", 0.375, 0.875, 0.3027], ["Si", 0.625, 0.125, 0.3027], ["Si", 0.875, 0.375, 0.3027], ["Si", 0.625, 0.625, 0.3027], ["Si", 0.875, 0.875, 0.3027], ["Si", 0.0, 0.0, 0.2595], ["Si", 0.25, 0.25, 0.2595], ["Si", 0.0, 0.5, 0.2595], ["Si", 0.25, 0.75, 0.2595], ["Si", 0.5, 0.0, 0.2595], ["Si", 0.75, 0.25, 0.2595], ["Si", 0.5, 0.5, 0.2595], ["Si", 0.75, 0.75, 0.2595], ["Si", 0.125, 0.375, 0.2162], ["Si", 0.375, 0.125, 0.2162], ["Si", 0.125, 0.875, 0.2162], ["Si", 0.375, 0.625, 0.2162], ["Si", 0.625, 0.375, 0.2162], ["Si", 0.875, 0.125, 0.2162], ["Si", 0.625, 0.875, 0.2162], ["Si", 0.875, 0.625, 0.2162], ["Si", 0.0, 0.25, 0.173], ["Si", 0.25, 0.0, 0.173], ["Si", 0.0, 0.75, 0.173], ["Si", 0.25, 0.5, 0.173], ["Si", 0.5, 0.25, 0.173], ["Si", 0.75, 0.0, 0.173], ["Si", 0.5, 0.75, 0.173], ["Si", 0.75, 0.5, 0.173], ["Si", 0.125, 0.125, 0.1297], ["Si", 0.375, 0.375, 0.1297], ["Si", 0.125, 0.625, 0.1297], ["Si", 0.375, 0.875, 0.1297], ["Si", 0.625, 0.125, 0.1297], ["Si", 0.875, 0.375, 0.1297], ["Si", 0.625, 0.625, 0.1297], ["Si", 0.875, 0.875, 0.1297], ["Si", 0.0049, 0.9993, 0.0866], ["Si", 0.2451, 0.2525, 0.0864], ["Si", 0.9962, 0.5015, 0.0871], ["Si", 0.2504, 0.7497, 0.0861], ["Si", 0.5004, 0.0003, 0.0869], ["Si", 0.7473, 0.2455, 0.0846], ["Si", 0.501, 0.4951, 0.0841], ["Si", 0.7448, 0.7498, 0.0863], ["Si", 0.1248, 0.3835, 0.0435], ["Si", 0.3549, 0.1082, 0.0465], ["Si", 0.1133, 0.8631, 0.0426], ["Si", 0.3776, 0.6252, 0.042], ["Si", 0.6084, 0.3544, 0.0386], ["Si", 0.8841, 0.1239, 0.043], ["Si", 0.6296, 0.8825, 0.0427], ["Si", 0.8582, 0.6129, 0.044], ["Si", 0.9878, 0.2725, 0.0011], ["Si", 0.259, 0.963, 0.9996], ["Si", 0.9782, 0.7358, 0.0007], ["Si", 0.2138, 0.5426, 0.0015], ["Si", 0.459, 0.2211, 0.9972], ["Si", 0.791, 0.9725, 0.0011], ["Si", 0.4847, 0.7744, 0.0023], ["Si", 0.7633, 0.4573, 0.0007], ["O", 0.8865, 0.8842, 0.4457], ["O", 0.3411, 0.0803, 0.5994], ["O", 0.3696, 0.8798, 0.8914], ["O", 0.9472, 0.6885, 0.9489], ["O", 0.8485, 0.6642, 0.7164], ["O", 0.5379, 0.956, 0.7282], ["O", 0.537, 0.4235, 0.8779], ["Ta", 0.2355, 0.5515, 0.8919], ["O", 0.0149, 0.2469, 0.5311], ["O", 0.1585, 0.2499, 0.4626], ["O", 0.1608, 0.9379, 0.8315], ["O", 0.3206, 0.5, 0.842], ["Si", 0.964, 0.2641, 0.7686], ["Ta", 0.2155, 0.2244, 0.9274], ["O", 0.7664, 0.9398, 0.7193], ["O", 0.511, 0.5314, 0.4775], ["O", 0.8746, 0.1067, 0.5945], ["Ta", 0.4668, 0.6416, 0.6664], ["O", 0.7001, 0.544, 0.6116], ["O", 0.839, 0.362, 0.5796], ["O", 0.4853, 0.9681, 0.6503], ["O", 0.2387, 0.5171, 0.9513], ["Ta", 0.1961, 0.724, 0.547], ["O", 0.7588, 0.0332, 0.955], ["O", 0.2032, 0.3617, 0.8952], ["O", 0.0068, 0.6197, 0.7765], ["O", 0.5398, 0.3026, 0.4999], ["O", 0.4305, 0.2963, 0.8179], ["O", 0.0667, 0.2286, 0.9586], ["O", 0.5332, 0.5131, 0.8019], ["Ta", 0.6445, 0.9336, 0.67], ["Ta", 0.1683, 0.0237, 0.7782], ["Ta", 0.7552, 0.5979, 0.6688], ["O", 0.2746, 0.8907, 0.7571], ["Si", 0.9943, 0.6472, 0.7252], ["O", 0.0068, 0.3088, 0.7219], ["O", 0.086, 0.7368, 0.5956], ["Si", 0.9603, 0.7964, 0.6145], ["O", 0.182, 0.7348, 0.8958], ["O", 0.0782, 0.7634, 0.7126], ["Ta", 0.6209, 0.1452, 0.5164], ["O", 0.4549, 0.9427, 0.8102], ["Si", 0.5479, 0.4408, 0.5171], ["O", 0.2195, 0.018, 0.9524], ["Ta", 0.7085, 0.0901, 0.7396], ["O", 0.3893, 0.6377, 0.9016], ["Si", 0.8021, 0.9853, 0.5766], ["O", 0.2255, 0.9051, 0.6633], ["O", 0.3052, 0.1221, 0.7838], ["O", 0.2304, 0.1417, 0.5301], ["Ta", 0.9176, 0.5487, 0.8216], ["O", 0.9945, 0.5646, 0.4716], ["Ta", 0.5046, 0.7675, 0.8995], ["O", 0.4674, 0.4713, 0.5586], ["Ta", 0.9685, 0.247, 0.5904], ["O", 0.8759, 0.3647, 0.9855], ["O", 0.739, 0.0079, 0.5318], ["Ta", 0.0009, 0.7324, 0.8959], ["O", 0.5689, 0.7376, 0.7786], ["O", 0.2525, 0.5686, 0.5656], ["O", 0.8817, 0.8583, 0.9935], ["O", 0.3497, 0.2679, 0.9632], ["Si", 0.6203, 0.6321, 0.8092], ["O", 0.0478, 0.5323, 0.6976], ["O", 0.887, 0.7107, 0.8532], ["O", 0.2511, 0.7123, 0.4875], ["Ta", 0.3447, 0.917, 0.6214], ["Si", 0.0927, 0.8937, 0.6887], ["O", 0.4191, 0.7549, 0.6231], ["Si", 0.7698, 0.4892, 0.5713], ["O", 0.0565, 0.1613, 0.788], ["O", 0.6992, 0.4868, 0.9535], ["O", 0.7175, 0.9514, 0.6176], ["O", 0.9442, 0.3831, 0.7999], ["O", 0.5492, 0.7354, 0.9567], ["Ta", 0.2038, 0.9351, 0.8906], ["O", 0.8705, 0.6968, 0.6352], ["O", 0.878, 0.381, 0.4411], ["O", 0.8182, 0.4616, 0.8704], ["O", 0.7589, 0.5846, 0.7998], ["Ta", 0.444, 0.8473, 0.7581], ["O", 0.5128, 0.043, 0.4824], ["O", 0.2877, 0.8565, 0.5645], ["O", 0.7649, 0.7162, 0.4777], ["O", 0.3779, 0.5138, 0.6361], ["O", 0.3563, 0.3818, 0.4415], ["Si", 0.3462, 0.4664, 0.5878], ["O", 0.7149, 0.233, 0.9044], ["O", 0.8935, 0.866, 0.5742], ["O", 0.6116, 0.9169, 0.9], ["O", 0.5994, 0.1338, 0.7855], ["O", 0.0821, 0.0006, 0.7242], ["Si", 0.2525, 0.1834, 0.5797], ["O", 0.8323, 0.4444, 0.6799], ["Si", 0.1094, 0.1684, 0.5016], ["O", 0.1068, 0.6441, 0.0011], ["O", 0.7551, 0.2062, 0.479], ["O", 0.8342, 0.192, 0.7595], ["O", 0.6876, 0.4791, 0.529], ["O", 0.5911, 0.1715, 0.5701], ["Ta", 0.4575, 0.1202, 0.8173], ["O", 0.044, 0.7738, 0.5162], ["O", 0.6034, 0.684, 0.8584], ["O", 0.1212, 0.1659, 0.6026], ["Ta", 0.9114, 0.6744, 0.5069], ["O", 0.5317, 0.1228, 0.9659], ["O", 0.5958, 0.5425, 0.6887], ["Ta", 0.6249, 0.0792, 0.9187], ["O", 0.5054, 0.1246, 0.875], ["O", 0.0303, 0.9035, 0.9029], ["Si", 0.9771, 0.406, 0.6842], ["O", 0.993, 0.9007, 0.6504], ["O", 0.0136, 0.3473, 0.6391], ["Si", 0.4511, 0.4324, 0.8337], ["O", 0.4004, 0.7144, 0.714], ["O", 0.6593, 0.1276, 0.6866], ["O", 0.2923, 0.327, 0.5855], ["O", 0.2315, 0.1121, 0.8816], ["O", 0.8789, 0.5877, 0.5555], ["O", 0.0611, 0.564, 0.8688], ["O", 0.3725, 0.8681, 0.9886], ["Ta", 0.693, 0.4026, 0.9013], ["O", 0.6274, 0.7575, 0.6685], ["O", 0.0432, 0.0488, 0.4797], ["O", 0.3754, 0.8774, 0.4468]]}, "structure_after_r2scan": {"lattice_angstrom": [[10.88, 0.0, 0.0], [0.0, 10.88, 0.0], [0.0, 0.0, 31.447]], "sites_fractional": [["Si", 0.9981, 0.9849, 0.4355], ["Si", 0.26, 0.287, 0.4242], ["Si", 0.9714, 0.4959, 0.4248], ["Si", 0.2857, 0.766, 0.4384], ["Si", 0.476, 0.9903, 0.4358], ["Si", 0.7872, 0.2721, 0.4337], ["Si", 0.4765, 0.4768, 0.431], ["Si", 0.7802, 0.7851, 0.4292], ["Si", 0.1229, 0.3944, 0.3838], ["Si", 0.3717, 0.1291, 0.3905], ["Si", 0.1352, 0.8698, 0.3941], ["Si", 0.3825, 0.6298, 0.3905], ["Si", 0.6284, 0.3693, 0.3926], ["Si", 0.8866, 0.1254, 0.3913], ["Si", 0.6254, 0.8903, 0.3925], ["Si", 0.8663, 0.6361, 0.3833], ["Si", 0.0033, 0.252, 0.3454], ["Si", 0.25, 0.9993, 0.3473], ["Si", 0.0074, 0.755, 0.3459], ["Si", 0.2569, 0.5122, 0.3442], ["Si", 0.5026, 0.249, 0.3469], ["Si", 0.7548, 0.0062, 0.347], ["Si", 0.5072, 0.7552, 0.3473], ["Si", 0.7432, 0.4973, 0.3455], ["Si", 0.125, 0.125, 0.3027], ["Si", 0.375, 0.375, 0.3027], ["Si", 0.125, 0.625, 0.3027], ["Si", 0.375, 0.875, 0.3027], ["Si", 0.625, 0.125, 0.3027], ["Si", 0.875, 0.375, 0.3027], ["Si", 0.625, 0.625, 0.3027], ["Si", 0.875, 0.875, 0.3027], ["Si", 0.0, 0.0, 0.2595], ["Si", 0.25, 0.25, 0.2595], ["Si", 0.0, 0.5, 0.2595], ["Si", 0.25, 0.75, 0.2595], ["Si", 0.5, 0.0, 0.2595], ["Si", 0.75, 0.25, 0.2595], ["Si", 0.5, 0.5, 0.2595], ["Si", 0.75, 0.75, 0.2595], ["Si", 0.125, 0.375, 0.2162], ["Si", 0.375, 0.125, 0.2162], ["Si", 0.125, 0.875, 0.2162], ["Si", 0.375, 0.625, 0.2162], ["Si", 0.625, 0.375, 0.2162], ["Si", 0.875, 0.125, 0.2162], ["Si", 0.625, 0.875, 0.2162], ["Si", 0.875, 0.625, 0.2162], ["Si", 0.0, 0.25, 0.173], ["Si", 0.25, 0.0, 0.173], ["Si", 0.0, 0.75, 0.173], ["Si", 0.25, 0.5, 0.173], ["Si", 0.5, 0.25, 0.173], ["Si", 0.75, 0.0, 0.173], ["Si", 0.5, 0.75, 0.173], ["Si", 0.75, 0.5, 0.173], ["Si", 0.125, 0.125, 0.1297], ["Si", 0.375, 0.375, 0.1297], ["Si", 0.125, 0.625, 0.1297], ["Si", 0.375, 0.875, 0.1297], ["Si", 0.625, 0.125, 0.1297], ["Si", 0.875, 0.375, 0.1297], ["Si", 0.625, 0.625, 0.1297], ["Si", 0.875, 0.875, 0.1297], ["Si", 0.0062, 0.9974, 0.0873], ["Si", 0.2461, 0.2525, 0.0863], ["Si", 0.9998, 0.4997, 0.0866], ["Si", 0.2507, 0.7501, 0.0866], ["Si", 0.5035, 0.997, 0.0867], ["Si", 0.7455, 0.2466, 0.0852], ["Si", 0.5014, 0.4954, 0.0849], ["Si", 0.7475, 0.7473, 0.0859], ["Si", 0.13, 0.3844, 0.0414], ["Si", 0.3583, 0.1078, 0.0472], ["Si", 0.1149, 0.8617, 0.0425], ["Si", 0.3792, 0.6268, 0.0434], ["Si", 0.6076, 0.357, 0.0386], ["Si", 0.8829, 0.1235, 0.0455], ["Si", 0.6316, 0.8783, 0.0412], ["Si", 0.8639, 0.6123, 0.0434], ["Si", 0.9858, 0.2692, 0.0037], ["Si", 0.2617, 0.9634, 0.0012], ["Si", 0.9838, 0.7336, 0.9995], ["Si", 0.224, 0.5466, 0.9998], ["Si", 0.4604, 0.223, 0.9985], ["Si", 0.7973, 0.9705, 0.0029], ["Si", 0.4831, 0.7718, 0.0014], ["Si", 0.7662, 0.4574, 0.002], ["O", 0.9008, 0.8692, 0.4496], ["O", 0.3544, 0.0801, 0.5992], ["O", 0.3766, 0.8896, 0.8916], ["O", 0.945, 0.6926, 0.947], ["O", 0.8672, 0.6689, 0.7145], ["O", 0.56, 0.9563, 0.7277], ["O", 0.5625, 0.4235, 0.8776], ["Ta", 0.247, 0.5512, 0.8921], ["O", 0.0293, 0.2426, 0.5307], ["O", 0.1673, 0.2485, 0.4621], ["O", 0.1766, 0.9436, 0.8311], ["O", 0.3297, 0.4557, 0.849], ["Si", 0.9908, 0.2675, 0.767], ["Ta", 0.2083, 0.2254, 0.9316], ["O", 0.7893, 0.9379, 0.7168], ["O", 0.5223, 0.5306, 0.4768], ["O", 0.8814, 0.1259, 0.5962], ["Ta", 0.4853, 0.6419, 0.665], ["O", 0.723, 0.552, 0.6089], ["O", 0.8775, 0.3876, 0.5763], ["O", 0.5019, 0.9688, 0.6499], ["O", 0.2795, 0.5344, 0.951], ["Ta", 0.2115, 0.7255, 0.5455], ["O", 0.7679, 0.0357, 0.9572], ["O", 0.1857, 0.3712, 0.9055], ["O", 0.0184, 0.6185, 0.7758], ["O", 0.5489, 0.3029, 0.5007], ["O", 0.4796, 0.2952, 0.813], ["O", 0.0586, 0.213, 0.9617], ["O", 0.5273, 0.5314, 0.8055], ["Ta", 0.6618, 0.9368, 0.6687], ["Ta", 0.1955, 0.0278, 0.7784], ["Ta", 0.7763, 0.6039, 0.6662], ["O", 0.2997, 0.893, 0.7576], ["Si", 0.012, 0.6521, 0.725], ["O", 0.0306, 0.3189, 0.721], ["O", 0.1041, 0.7446, 0.5948], ["Si", 0.9808, 0.8082, 0.6137], ["O", 0.1896, 0.7373, 0.8986], ["O", 0.0958, 0.7704, 0.7148], ["Ta", 0.6295, 0.1449, 0.5154], ["O", 0.4822, 0.9376, 0.8106], ["Si", 0.5614, 0.4421, 0.5166], ["O", 0.2218, 0.016, 0.9534], ["Ta", 0.7376, 0.0874, 0.739], ["O", 0.3959, 0.6468, 0.8861], ["Si", 0.8196, 0.0001, 0.5766], ["O", 0.2471, 0.8998, 0.6623], ["O", 0.3354, 0.122, 0.7857], ["O", 0.2452, 0.1399, 0.5292], ["Ta", 0.9312, 0.5461, 0.8216], ["O", 0.003, 0.5786, 0.4685], ["Ta", 0.5114, 0.7741, 0.8971], ["O", 0.4824, 0.4761, 0.5583], ["Ta", 0.9877, 0.2569, 0.5898], ["O", 0.8754, 0.3606, 0.9862], ["O", 0.7583, 0.0164, 0.5313], ["Ta", 0.0093, 0.7343, 0.8952], ["O", 0.5965, 0.738, 0.7765], ["O", 0.2637, 0.5677, 0.5651], ["O", 0.8906, 0.86, 0.9935], ["O", 0.3482, 0.2681, 0.9655], ["Si", 0.6337, 0.6349, 0.8106], ["O", 0.0697, 0.5415, 0.6963], ["O", 0.9013, 0.71, 0.8505], ["O", 0.2631, 0.7087, 0.486], ["Ta", 0.3633, 0.9159, 0.6195], ["Si", 0.1159, 0.8971, 0.689], ["O", 0.4421, 0.7553, 0.6214], ["Si", 0.7919, 0.5043, 0.5672], ["O", 0.0881, 0.1699, 0.7864], ["O", 0.7084, 0.4907, 0.9541], ["O", 0.7335, 0.9578, 0.6164], ["O", 0.962, 0.3815, 0.7994], ["O", 0.5345, 0.7266, 0.9541], ["Ta", 0.2102, 0.9416, 0.8917], ["O", 0.8888, 0.7081, 0.6331], ["O", 0.8834, 0.386, 0.4417], ["O", 0.842, 0.4592, 0.8721], ["O", 0.7674, 0.5726, 0.8015], ["Ta", 0.4684, 0.8463, 0.7577], ["O", 0.5245, 0.0421, 0.481], ["O", 0.309, 0.8549, 0.5626], ["O", 0.7628, 0.7142, 0.4754], ["O", 0.3925, 0.5148, 0.6354], ["O", 0.363, 0.3825, 0.4419], ["Si", 0.3601, 0.4683, 0.5868], ["O", 0.7296, 0.2316, 0.9059], ["O", 0.9187, 0.8878, 0.575], ["O", 0.6186, 0.9194, 0.9033], ["O", 0.6411, 0.1167, 0.7891], ["O", 0.1125, 0.007, 0.7235], ["Si", 0.2679, 0.1836, 0.5785], ["O", 0.8566, 0.4512, 0.677], ["Si", 0.1229, 0.1646, 0.5008], ["O", 0.1124, 0.6415, 0.9937], ["O", 0.7634, 0.2106, 0.4792], ["O", 0.8664, 0.1878, 0.7568], ["O", 0.7024, 0.475, 0.5281], ["O", 0.597, 0.164, 0.5694], ["Ta", 0.4902, 0.1174, 0.817], ["O", 0.0629, 0.7853, 0.5154], ["O", 0.6243, 0.6966, 0.8582], ["O", 0.1362, 0.1677, 0.6013], ["Ta", 0.9235, 0.6986, 0.5006], ["O", 0.5381, 0.1301, 0.9664], ["O", 0.6172, 0.545, 0.6855], ["Ta", 0.6367, 0.0828, 0.9214], ["O", 0.5184, 0.1243, 0.8753], ["O", 0.0361, 0.9061, 0.9003], ["Si", 0.0016, 0.4141, 0.6827], ["O", 0.0148, 0.907, 0.6513], ["O", 0.0425, 0.3544, 0.6384], ["Si", 0.47, 0.4263, 0.8353], ["O", 0.4218, 0.7134, 0.7132], ["O", 0.6775, 0.1286, 0.6876], ["O", 0.309, 0.3273, 0.584], ["O", 0.2253, 0.1202, 0.8841], ["O", 0.8845, 0.6142, 0.5492], ["O", 0.076, 0.5677, 0.8665], ["O", 0.3737, 0.8689, 0.9887], ["Ta", 0.7151, 0.4019, 0.903], ["O", 0.6469, 0.7608, 0.6664], ["O", 0.0558, 0.0447, 0.4794], ["O", 0.3799, 0.8803, 0.4466]]}, "definitions": "The barrier for holes is the channel's valence edge less the insulator's, and that for electrons is the insulator's conduction edge less the channel's. By our own rule, the glass's valence edge passes over one filled level for every 20 anions, which in oxides usually puts it 0.2 to 0.7 eV under the highest, and with nitrogen can put it further. Its conduction edge passes over up to as many empty levels that are spread over fewer than ten atoms.", "run_times": ["r²SCAN and HSE06 on the channel's crystal in our DFT code (8 atoms): 26 s on 16 vCPUs (Intel Xeon).", "melt, quench and vibrations of the glass with PET-MAD, 6 runs (99 atoms): 1,942 to 2,043 s each on 4 vCPUs (AMD EPYC).", "r²SCAN relaxation of the glass in our DFT code, 6 runs (99 atoms): 217 to 488 s each on 16 vCPUs (AMD EPYC, Intel Xeon).", "levels of the glass in our DFT code, once with HSE06 and twice with dielectric-dependent PBE0, 6 runs (99 atoms): 219 to 528 s each on 16 vCPUs (AMD EPYC, Intel Xeon).", "melt and quench of the insulator on the channel with PET-MAD, 10 runs (213 atoms): 507 to 1,088 s each on 16 vCPUs (AMD EPYC, Intel Xeon).", "r²SCAN relaxation of the stack in our DFT code, 10 runs (213 atoms): 96 to 219 s each on 16 vCPUs (AMD EPYC, Intel Xeon)."]}